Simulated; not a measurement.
{"formula": "Ta2Nb5Ir", "space_group": "I4/mmm", "property": "relaxed structure and formation energy", "method": {"name": "r²SCAN", "program": "dft", "known_error": "On alloys and other crystals with few anions or none in our tests, it missed measured formation enthalpies by 0.05 eV per atom and volumes by 1.5% on average. Its competing phases and elements may have used one too. Put on one zero, their energies agreed within 0.13 meV per atom in nine of ten, but about one magnetic run in fifty ended in another state."}, "notes": ["A learned potential took the relaxation's first steps, and DFT finished it. No distortion of lower symmetry was looked for, except any that an order of spins or orbitals brings, so the crystal may be unstable against one.", "The values with spin–orbit coupling rest on a further run, with no atom moved. All the others leave it out.", "The hull is built from a list of measured and predicted phases of these elements, in the same method. Most of those were relaxed by a learned potential and then loosely by DFT, which in a few left the potential's cell as it was.", "In our tests the cohesive energies of 22 transition metals missed by 0.4 eV per atom on average, and a compound carries its elements' errors in proportion.", "The states at the Fermi level are averaged over about 0.1 eV.", "A label such as Nb1 counts that element's sites, in the structure's order.", "The formation energy is relative to bcc Ta, bcc Nb and fcc Ir.", "Our list of phases has no other structure of this formula, so none was compared."], "structure": {"cell": {"a": 4.595, "c": 13.155}, "sites": [["Ta", "4e", 0, 0, 0.2468], ["Nb", "2a", 0, 0, 0], ["Nb", "8g", 0, 0.5, 0.1228], ["Ir", "2b", 0, 0, 0.5]], "relaxed_in": "r²SCAN", "before_relaxation": {"source": "a calculated one from the Alexandria database", "space_group": "I4/mmm", "cell": {"a": 4.619, "c": 13.2}, "sites": [["Ta", "4e", 0, 0, 0.2471], ["Nb", "2a", 0, 0, 0], ["Nb", "8g", 0, 0.5, 0.1234], ["Ir", "2b", 0, 0, 0.5]]}}, "values": {"formation_energy_eV_per_atom": -0.244, "energy_above_hull_meV_per_atom": 21, "cohesive_energy_eV_per_atom": 7.14, "band_gap_eV": 0.0, "states_at_fermi_level_per_eV_per_atom": 0.64, "unenhanced_sommerfeld_coefficient_mJ_per_K2_per_mol_of_atoms": 1.5, "density_g_per_cm3": 12.18, "volume_Å3_per_atom": 17.36, "magnetic_order": "none", "formation_energy_with_spin_orbit_eV_per_atom": -0.249, "band_gap_with_spin_orbit_eV": 0.0, "states_at_fermi_level_with_spin_orbit_per_eV_per_atom": 0.65, "dimensions_of_bonding": 3, "is_polar": false, "nearest_neighbours_Å": {"Nb–Ir": 2.81, "Nb–Nb": 2.81, "Ta–Nb": 2.82}, "neighbours": {"Ta": "9 Nb (4 at 2.82, 4 at 2.87 and 1 at 3.25 Å), 4 Ta at 3.25 Å and 1 Ir at 3.33 Å", "Nb1": "8 Nb at 2.81 Å, 2 Ta at 3.25 Å and 4 Ir at 3.25 Å", "Nb2": "8 Nb (2 at 2.81 and 6 at 3.23 to 3.35 Å), 2 Ir at 2.81 Å and 4 Ta (2 at 2.82 and 2 at 2.87 Å)", "Ir": "12 Nb (8 at 2.81 and 4 at 3.25 Å) and 2 Ta at 3.33 Å"}, "lowest_mixture_of_other_formulas": [{"formula": "Nb15Ir", "space_group": "Pm-3m", "share_of_atoms": 0.667, "formation_energy_eV_per_atom": -0.126, "structure_is_from": "our own calculations"}, {"formula": "Ta3Ir", "space_group": "Pm-3n", "share_of_atoms": 0.333, "formation_energy_eV_per_atom": -0.542, "structure_is_by_analogy": true}], "energy_above_that_mixture_meV_per_atom": 21}, "notes_on_the_results": {"notes": ["The relaxed crystal is itself among the listed phases, one from Alexandria.", "No lower state came from starting with parallel spins."]}, "run_times": {"relaxation_and_ground_state": ["The learned potential PET-MAD, first guess at the structure, which DFT may not use (8 atoms): 12 s on 4 vCPUs (AMD EPYC).", "r²SCAN single point, 5 runs (8 atoms): from 4 s (243 k-points, light settings) to 14 s (800 k-points) on 4 vCPUs, summing to 45 s.", "r²SCAN relaxation, 2 runs (8 atoms): 10 s (256 k-points, 6 steps) and 17 s (800 k-points, 5 steps) on 4 vCPUs (Intel Xeon 6975P-C).", "r²SCAN single point with band energies (8 atoms, 288 k-points, bands at 153 k-points): 16 s on 4 vCPUs (Intel Xeon 6975P-C).", "r²SCAN single point with density of states (8 atoms, 147 k-points, 1,176-point k-mesh for the density of states): 17 s on 4 vCPUs (AMD EPYC).", "r²SCAN+SOC single point with density of states (8 atoms, 147 k-points, 1,176-point k-mesh for the density of states): 15 s on 16 vCPUs (AMD EPYC).", "Together these used 12 vCPU-minutes."]}}